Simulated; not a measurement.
{"material": "monolayer WSi₂N₄ on Co(10-10)", "family": "contacts to monolayer semiconductors", "design": {"channel": "WSi2N4", "contact": "Co", "face": "(10-10)"}, "system": "monolayer WSi₂N₄ on Co(10-10)", "channel": "WSi₂N₄", "contact": "Co", "contact_structure": "hcp", "contact_face": "(10-10)", "method": "One unstrained sheet on a slab of the contact, relaxed in r²SCAN+rVV10 by our DFT code, with 0.1 eV of Gaussian smearing, from a structure that the learned potential PET-MAD had chosen and relaxed. The free sheet's HSE06 band edges, with spin–orbit shifts from r²SCAN in VASP, are placed by the electrostatic potential at the sheet's innermost atoms. The values are the cells' weighted mean.", "check_against_measurements": {"summary": "Against published spectra of 18 monolayers on clean conductors (such as those of Bruix et al.), hole barriers were 0.20 eV off (root mean square, and 0.64 at worst), and the change from one channel to another 0.13 eV off, while three monolayer transistors' electron barriers (Xing et al. and Liu et al.) were 0.16 to 0.63 eV under the calculated ones. The change from one contact to another is much less sure: in those spectra it was 0.23 eV off, no better than predicting no change (0.20), and in devices, mostly of thicker flakes that were calculated as one sheet, it was 0.34 eV off against 0.42, a gain that rests on one laboratory's series, with only 5 of 14 large calculated changes measured at half their size or more. One more measured contact gave no result, as its relaxation didn't settle. A later comparison, with one spectrum each of MoSSe, WSSe, PtTe₂, phosphorene, arsenene and PbI₂ (such as that of Sakano et al.), was worse: their hole barriers were 0.38 eV off (0.73 for phosphorene), and a change of channel 0.41 eV, against 0.73 for predicting none. Beyond those, only the dichalcogenides of Mo and W, PtSe₂, InSe and GaSe were compared. The other properties, the metallic compounds and most of the other contacts weren't.", "properties": {"electron barrier": {"bar": "missed, with an error of 0.23 eV in a change of contact in spectra, against 0.20 for predicting no change, though it met the bar in devices and, over all the spectra, for a change of channel", "least_change_taken_as_resolved": "0.45 eV"}, "hole barrier": {"bar": "missed, with an error of 0.23 eV in a change of contact in spectra, against 0.20 for predicting no change, though it met the bar in devices and, over all the spectra, for a change of channel", "least_change_taken_as_resolved": "0.45 eV"}}, "failed": {"a barrier's change between two contacts, against spectra": "an error in a change of 0.23 eV, against a bar of 0.40 and 0.20 for predicting no change, though it beat that against devices"}}, "limits": "This is an ideal, clean and static contact to an undoped sheet, unlike a metal that is evaporated straight onto one. The free sheet's edges are moved rigidly, which leaves out the contact's screening of the gap and the mixing of their states. Barriers read from transistors can be far lower. Only pure Fe, Co and Ni have spin, and no charge density wave is looked for, though a contact's free top layer can relax into one. The sheet can shift one thin slab's work function by up to about 0.3 eV.", "definitions": "The electron barrier is the sheet's conduction edge less the Fermi level, and the hole barrier the Fermi level less its valence edge. The spacing is between the two facing planes of atoms. The work of separation parts the two without letting either relax.", "free_sheet": {"structure": "MoSi₂N₄ type (α₁)", "lattice_A": [2.892, 2.892], "ionisation_energy_eV": 5.548, "electron_affinity_eV": 2.854}, "values": {"electron_barrier_eV": 0.548, "hole_barrier_eV": 2.146, "work_function_of_slab_underside_eV": 4.876, "vacuum_level_change_on_adding_sheet_eV": -1.474, "rigid_work_of_separation_J_per_m2": 0.567, "spacing_between_outer_planes_A": 2.553}, "cells": [{"contact_thickness": "8 planes", "contact_strains": [0.0165, -0.0368], "area_A2": 57.94, "weight": 0.5, "values": {"electron_barrier_eV": 0.532, "hole_barrier_eV": 2.162, "work_function_of_slab_underside_eV": 4.879, "vacuum_level_change_on_adding_sheet_eV": -1.493, "rigid_work_of_separation_J_per_m2": 0.575, "spacing_between_outer_planes_A": 2.532}, "largest_force_eV_per_A": 0.023, "structure_from_learned_potential": {"cell_A": [[0.0, 5.009, 0.0], [-11.567, 0.0, 0.0], [0.0, 0.0, 29.803]], "symbols": ["W", "N", "Si", "N", "N", "Si", "N", "W", "N", "Si", "N", "N", "Si", "N", "W", "N", "Si", "N", "N", "Si", "N", "W", "N", "Si", "N", "N", "Si", "N", "W", "N", "Si", "N", "N", "Si", "N", "W", "N", "Si", "N", "N", "Si", "N", "W", "N", "Si", "N", "N", "Si", "N", "W", "N", "Si", "N", "N", "Si", "N", "Co", "Co", "Co", "Co", "Co", "Co", "Co", "Co", "Co", "Co", "Co", "Co", "Co", "Co", "Co", "Co", "Co", "Co", "Co", "Co", "Co", "Co", "Co", "Co", "Co", "Co", "Co", "Co", "Co", "Co", "Co", "Co", "Co", "Co", "Co", "Co", "Co", "Co", "Co", "Co", "Co", "Co", "Co", "Co", "Co", "Co", "Co", "Co"], "positions_A": [[-19.515, 1.676, 19.289], [-19.514, 3.345, 20.562], [-19.517, 3.346, 22.29], [-18.07, 2.511, 22.793], [-19.512, 3.361, 18.034], [-19.535, 3.346, 16.34], [-18.11, 2.517, 15.779], [-20.964, 4.182, 19.306], [-20.96, 5.854, 20.565], [-20.963, 5.853, 22.294], [-19.516, 5.017, 22.796], [-20.968, 5.832, 18.018], [-20.97, 5.86, 16.316], [-19.518, 5.016, 15.775], [-16.628, 1.681, 19.29], [-16.625, 3.349, 20.555], [-16.626, 3.346, 22.286], [-15.182, 2.512, 22.796], [-16.632, 3.344, 17.993], [-16.635, 3.348, 16.282], [-15.174, 2.511, 15.775], [-18.067, 4.185, 19.29], [-18.072, 5.853, 20.555], [-18.072, 5.851, 22.286], [-16.627, 5.016, 22.793], [-18.064, 5.849, 17.994], [-18.058, 5.852, 16.283], [-16.583, 5.022, 15.778], [-13.731, 1.677, 19.306], [-13.738, 3.349, 20.565], [-13.736, 3.348, 22.294], [-12.29, 2.515, 22.803], [-13.728, 3.327, 18.018], [-13.724, 3.355, 16.316], [-12.268, 2.512, 15.774], [-15.181, 4.18, 19.289], [-15.184, 5.85, 20.562], [-15.182, 5.851, 22.29], [-13.735, 5.018, 22.8], [-15.183, 5.866, 18.034], [-15.159, 5.851, 16.34], [-13.73, 5.015, 15.879], [-10.839, 1.681, 19.302], [-10.844, 3.349, 20.57], [-10.843, 3.349, 22.298], [-9.395, 2.514, 22.8], [-10.851, 3.359, 18.028], [-10.831, 3.345, 16.323], [-9.396, 2.511, 15.878], [-12.289, 4.185, 19.302], [-12.286, 5.854, 20.57], [-12.288, 5.853, 22.298], [-10.841, 5.02, 22.803], [-12.277, 5.864, 18.028], [-12.295, 5.849, 16.323], [-10.857, 5.016, 15.774], [-7.559, 2.52, 13.769], [-3.803, 2.511, 13.744], [-0.142, 2.518, 13.756], [-7.76, 0.007, 13.744], [-4.004, 0.016, 13.767], [0.146, 0.012, 13.757], [-5.777, 3.754, 13.058], [-1.939, 3.815, 13.082], [-9.627, 3.693, 13.082], [-5.787, 1.25, 13.057], [-1.938, 1.189, 13.082], [-9.624, 1.311, 13.082], [-7.712, 3.757, 11.703], [-3.856, 3.757, 11.703], [0.0, 3.757, 11.703], [-7.712, 1.252, 11.703], [-3.856, 1.252, 11.703], [0.0, 1.252, 11.703], [-5.784, 5.009, 11.027], [-1.928, 5.009, 11.027], [-9.64, 5.009, 11.027], [-5.784, 2.504, 11.027], [-1.928, 2.504, 11.027], [-9.64, 2.504, 11.027], [-7.712, 5.009, 9.608], [-3.856, 5.009, 9.608], [0.0, 5.009, 9.608], [-7.712, 2.504, 9.608], [-3.856, 2.504, 9.608], [0.0, 2.504, 9.608], [-5.784, 1.252, 8.977], [-1.928, 1.252, 8.977], [-9.64, 1.252, 8.977], [-5.784, 3.757, 8.977], [-1.928, 3.757, 8.977], [-9.64, 3.757, 8.977], [-7.712, 1.252, 7.527], [-3.856, 1.252, 7.527], [0.0, 1.252, 7.527], [-7.712, 3.757, 7.527], [-3.856, 3.757, 7.527], [0.0, 3.757, 7.527], [-5.784, 2.504, 7.0], [-1.928, 2.504, 7.0], [-9.64, 2.504, 7.0], [-5.784, 5.009, 7.0], [-1.928, 5.009, 7.0], [-9.64, 5.009, 7.0]]}, "structure_after_dft": {"cell_A": [[0.0, 5.009, 0.0], [-11.567, 0.0, 0.0], [0.0, 0.0, 29.803]], "symbols": ["W", "N", "Si", "N", "N", "Si", "N", "W", "N", "Si", "N", "N", "Si", "N", "W", "N", "Si", "N", "N", "Si", "N", "W", "N", "Si", "N", "N", "Si", "N", "W", "N", "Si", "N", "N", "Si", "N", "W", "N", "Si", "N", "N", "Si", "N", "W", "N", "Si", "N", "N", "Si", "N", "W", "N", "Si", "N", "N", "Si", "N", "Co", "Co", "Co", "Co", "Co", "Co", "Co", "Co", "Co", "Co", "Co", "Co", "Co", "Co", "Co", "Co", "Co", "Co", "Co", "Co", "Co", "Co", "Co", "Co", "Co", "Co", "Co", "Co", "Co", "Co", "Co", "Co", "Co", "Co", "Co", "Co", "Co", "Co", "Co", "Co", "Co", "Co", "Co", "Co", "Co", "Co", "Co", "Co"], "positions_A": [[-19.519, 1.758, 19.559], [-19.518, 3.428, 20.812], [-19.518, 3.428, 22.546], [-18.072, 2.593, 23.039], [-19.518, 3.436, 18.313], [-19.52, 3.429, 16.58], [-18.079, 2.594, 16.109], [-20.965, 4.263, 19.563], [-20.963, 5.932, 20.811], [-20.964, 5.932, 22.546], [-19.518, 5.098, 23.04], [-20.962, 5.924, 18.304], [-20.966, 5.936, 16.568], [-19.514, 5.099, 16.058], [-16.628, 1.758, 19.562], [-16.625, 3.428, 20.811], [-16.626, 3.428, 22.546], [-15.18, 2.593, 23.04], [-16.623, 3.424, 18.308], [-16.632, 3.431, 16.574], [-15.185, 2.594, 16.059], [-18.071, 4.262, 19.562], [-18.074, 5.932, 20.811], [-18.072, 5.932, 22.546], [-16.627, 5.098, 23.039], [-18.076, 5.928, 18.308], [-18.067, 5.935, 16.574], [-16.62, 5.098, 16.11], [-13.734, 1.758, 19.563], [-13.735, 3.428, 20.811], [-13.735, 3.428, 22.546], [-12.289, 2.593, 23.04], [-13.736, 3.42, 18.304], [-13.733, 3.431, 16.568], [-12.28, 2.594, 16.085], [-15.18, 4.263, 19.559], [-15.181, 5.932, 20.812], [-15.18, 5.932, 22.546], [-13.734, 5.098, 23.039], [-15.181, 5.941, 18.313], [-15.179, 5.933, 16.581], [-13.737, 5.099, 16.121], [-10.841, 1.758, 19.56], [-10.844, 3.428, 20.812], [-10.843, 3.428, 22.546], [-9.397, 2.593, 23.039], [-10.845, 3.431, 18.313], [-10.839, 3.43, 16.581], [-9.395, 2.594, 16.122], [-12.29, 4.262, 19.56], [-12.287, 5.932, 20.812], [-12.288, 5.932, 22.546], [-10.842, 5.098, 23.04], [-12.286, 5.935, 18.313], [-12.293, 5.934, 16.581], [-10.851, 5.098, 16.086], [-7.69, 2.51, 13.52], [-3.83, 2.514, 13.611], [-0.042, 2.511, 13.553], [-7.738, 0.009, 13.611], [-3.875, 0.006, 13.522], [0.042, 0.006, 13.552], [-5.783, 3.762, 12.852], [-1.931, 3.77, 12.847], [-9.636, 3.75, 12.853], [-5.784, 1.254, 12.852], [-1.932, 1.247, 12.852], [-9.636, 1.266, 12.848], [-7.712, 3.757, 11.45], [-3.856, 3.757, 11.45], [0.0, 3.757, 11.45], [-7.712, 1.252, 11.45], [-3.856, 1.252, 11.45], [0.0, 1.252, 11.45], [-5.784, 5.009, 10.727], [-1.928, 5.009, 10.727], [-9.64, 5.009, 10.727], [-5.784, 2.504, 10.727], [-1.928, 2.504, 10.727], [-9.64, 2.504, 10.727], [-7.712, 5.009, 9.274], [-3.856, 5.009, 9.274], [0.0, 5.009, 9.274], [-7.712, 2.504, 9.274], [-3.856, 2.504, 9.274], [0.0, 2.504, 9.274], [-5.784, 1.252, 8.567], [-1.928, 1.252, 8.567], [-9.64, 1.252, 8.567], [-5.784, 3.757, 8.567], [-1.928, 3.757, 8.567], [-9.64, 3.757, 8.567], [-7.712, 1.252, 7.126], [-3.856, 1.252, 7.126], [0.0, 1.252, 7.126], [-7.712, 3.757, 7.126], [-3.856, 3.757, 7.126], [0.0, 3.757, 7.126], [-5.784, 2.504, 6.49], [-1.928, 2.504, 6.49], [-9.64, 2.504, 6.49], [-5.784, 5.009, 6.49], [-1.928, 5.009, 6.49], [-9.64, 5.009, 6.49]]}}, {"contact_thickness": "10 planes", "contact_strains": [0.0165, -0.0368], "area_A2": 57.94, "weight": 0.5, "values": {"electron_barrier_eV": 0.563, "hole_barrier_eV": 2.131, "work_function_of_slab_underside_eV": 4.874, "vacuum_level_change_on_adding_sheet_eV": -1.456, "rigid_work_of_separation_J_per_m2": 0.559, "spacing_between_outer_planes_A": 2.574}, "largest_force_eV_per_A": 0.018, "structure_from_learned_potential": {"cell_A": [[0.0, 5.009, 0.0], [-11.567, 0.0, 0.0], [0.0, 0.0, 31.883]], "symbols": ["W", "N", "Si", "N", "N", "Si", "N", "W", "N", "Si", "N", "N", "Si", "N", "W", "N", "Si", "N", "N", "Si", "N", "W", "N", "Si", "N", "N", "Si", "N", "W", "N", "Si", "N", "N", "Si", "N", "W", "N", "Si", "N", "N", "Si", "N", "W", "N", "Si", "N", "N", "Si", "N", "W", "N", "Si", "N", "N", "Si", "N", "Co", "Co", "Co", "Co", "Co", "Co", "Co", "Co", "Co", "Co", "Co", "Co", "Co", "Co", "Co", "Co", "Co", "Co", "Co", "Co", "Co", "Co", "Co", "Co", "Co", "Co", "Co", "Co", "Co", "Co", "Co", "Co", "Co", "Co", "Co", "Co", "Co", "Co", "Co", "Co", "Co", "Co", "Co", "Co", "Co", "Co", "Co", "Co", "Co", "Co", "Co", "Co", "Co", "Co", "Co", "Co", "Co", "Co", "Co", "Co"], "positions_A": [[-16.147, 4.184, 21.383], [-16.145, 5.852, 22.65], [-16.147, 5.848, 24.379], [-14.699, 5.015, 24.883], [-16.135, 5.862, 20.108], [-16.152, 5.848, 18.403], [-14.714, 5.015, 17.854], [-17.589, 6.685, 21.386], [-17.596, 8.356, 22.645], [-17.595, 8.352, 24.374], [-16.148, 7.519, 24.883], [-17.586, 8.335, 20.099], [-17.581, 8.363, 18.397], [-16.126, 7.52, 17.854], [-13.255, 4.18, 21.386], [-13.25, 5.852, 22.645], [-13.254, 5.848, 24.374], [-11.807, 5.012, 24.876], [-13.258, 5.83, 20.098], [-13.259, 5.858, 18.396], [-11.808, 5.014, 17.856], [-14.697, 6.688, 21.382], [-14.702, 8.356, 22.65], [-14.701, 8.353, 24.379], [-13.253, 7.518, 24.88], [-14.709, 8.367, 20.108], [-14.689, 8.352, 18.403], [-13.253, 7.518, 17.958], [-10.358, 4.184, 21.37], [-10.363, 5.851, 22.636], [-10.363, 5.846, 24.366], [-8.919, 5.011, 24.874], [-10.354, 5.847, 20.074], [-10.348, 5.85, 18.363], [-8.873, 5.02, 17.858], [-11.805, 6.684, 21.369], [-11.804, 8.352, 22.642], [-11.808, 8.351, 24.37], [-10.361, 7.516, 24.874], [-11.803, 8.369, 20.115], [-11.825, 8.353, 18.42], [-10.4, 7.524, 17.858], [-7.472, 4.179, 21.369], [-7.475, 5.848, 22.642], [-7.473, 5.846, 24.371], [-6.026, 5.014, 24.88], [-7.474, 5.864, 20.115], [-7.448, 5.849, 18.421], [-6.02, 5.014, 17.959], [-8.919, 6.688, 21.37], [-8.916, 8.356, 22.636], [-8.918, 8.351, 24.366], [-7.473, 7.517, 24.876], [-8.922, 8.352, 20.073], [-8.925, 8.355, 18.362], [-7.464, 7.518, 17.856], [-7.66, 2.51, 15.825], [-3.999, 2.516, 15.838], [0.155, 2.518, 15.852], [-7.862, 0.014, 15.85], [-3.71, 0.011, 15.838], [-0.05, 0.006, 15.825], [-5.795, 3.813, 15.156], [-1.916, 3.692, 15.156], [-9.633, 3.753, 15.131], [-5.794, 1.188, 15.156], [-1.912, 1.309, 15.156], [-9.643, 1.249, 15.131], [-7.712, 3.757, 13.791], [-3.856, 3.757, 13.791], [0.0, 3.757, 13.791], [-7.712, 1.252, 13.791], [-3.856, 1.252, 13.791], [0.0, 1.252, 13.791], [-5.784, 5.009, 13.106], [-1.928, 5.009, 13.106], [-9.64, 5.009, 13.106], [-5.784, 2.504, 13.106], [-1.928, 2.504, 13.106], [-9.64, 2.504, 13.106], [-7.712, 5.009, 11.687], [-3.856, 5.009, 11.687], [0.0, 5.009, 11.687], [-7.712, 2.504, 11.687], [-3.856, 2.504, 11.687], [0.0, 2.504, 11.687], [-5.784, 1.252, 11.038], [-1.928, 1.252, 11.038], [-9.64, 1.252, 11.038], [-5.784, 3.757, 11.038], [-1.928, 3.757, 11.038], [-9.64, 3.757, 11.038], [-7.712, 1.252, 9.613], [-3.856, 1.252, 9.613], [0.0, 1.252, 9.613], [-7.712, 3.757, 9.613], [-3.856, 3.757, 9.613], [0.0, 3.757, 9.613], [-5.784, 2.504, 8.97], [-1.928, 2.504, 8.97], [-9.64, 2.504, 8.97], [-5.784, 5.009, 8.97], [-1.928, 5.009, 8.97], [-9.64, 5.009, 8.97], [-7.712, 2.504, 7.53], [-3.856, 2.504, 7.53], [0.0, 2.504, 7.53], [-7.712, 5.009, 7.53], [-3.856, 5.009, 7.53], [0.0, 5.009, 7.53], [-5.784, 3.757, 7.0], [-1.928, 3.757, 7.0], [-9.64, 3.757, 7.0], [-5.784, 1.252, 7.0], [-1.928, 1.252, 7.0], [-9.64, 1.252, 7.0]]}, "structure_after_dft": {"cell_A": [[0.0, 5.009, 0.0], [-11.567, 0.0, 0.0], [0.0, 0.0, 31.883]], "symbols": ["W", "N", "Si", "N", "N", "Si", "N", "W", "N", "Si", "N", "N", "Si", "N", "W", "N", "Si", "N", "N", "Si", "N", "W", "N", "Si", "N", "N", "Si", "N", "W", "N", "Si", "N", "N", "Si", "N", "W", "N", "Si", "N", "N", "Si", "N", "W", "N", "Si", "N", "N", "Si", "N", "W", "N", "Si", "N", "N", "Si", "N", "Co", "Co", "Co", "Co", "Co", "Co", "Co", "Co", "Co", "Co", "Co", "Co", "Co", "Co", "Co", "Co", "Co", "Co", "Co", "Co", "Co", "Co", "Co", "Co", "Co", "Co", "Co", "Co", "Co", "Co", "Co", "Co", "Co", "Co", "Co", "Co", "Co", "Co", "Co", "Co", "Co", "Co", "Co", "Co", "Co", "Co", "Co", "Co", "Co", "Co", "Co", "Co", "Co", "Co", "Co", "Co", "Co", "Co", "Co", "Co"], "positions_A": [[-16.145, 4.262, 21.712], [-16.142, 5.932, 22.964], [-16.143, 5.932, 24.698], [-14.697, 5.098, 25.191], [-16.141, 5.935, 20.464], [-16.148, 5.934, 18.732], [-14.706, 5.098, 18.237], [-17.589, 6.767, 21.714], [-17.59, 8.437, 22.963], [-17.589, 8.437, 24.698], [-16.144, 7.602, 25.191], [-17.591, 8.429, 20.455], [-17.587, 8.44, 18.718], [-16.135, 7.602, 18.236], [-13.252, 4.263, 21.714], [-13.251, 5.933, 22.963], [-13.251, 5.933, 24.698], [-11.806, 5.098, 25.191], [-13.25, 5.924, 20.455], [-13.253, 5.936, 18.719], [-11.801, 5.099, 18.211], [-14.696, 6.767, 21.712], [-14.698, 8.436, 22.964], [-14.697, 8.437, 24.698], [-13.251, 7.602, 25.191], [-14.7, 8.439, 20.464], [-14.693, 8.438, 18.732], [-13.25, 7.604, 18.27], [-10.358, 4.263, 21.713], [-10.361, 5.932, 22.963], [-10.36, 5.932, 24.697], [-8.914, 5.098, 25.191], [-10.363, 5.929, 20.459], [-10.355, 5.935, 18.724], [-8.907, 5.098, 18.257], [-11.806, 6.767, 21.71], [-11.805, 8.436, 22.963], [-11.805, 8.437, 24.698], [-10.359, 7.602, 25.191], [-11.805, 8.445, 20.464], [-11.807, 8.438, 18.731], [-10.366, 7.603, 18.257], [-7.467, 4.263, 21.71], [-7.468, 5.932, 22.963], [-7.468, 5.932, 24.698], [-6.022, 5.098, 25.191], [-7.468, 5.94, 20.464], [-7.466, 5.933, 18.731], [-6.024, 5.099, 18.27], [-8.915, 6.767, 21.713], [-8.912, 8.437, 22.963], [-8.914, 8.437, 24.697], [-7.468, 7.602, 25.191], [-8.911, 8.433, 20.459], [-8.919, 8.44, 18.724], [-7.472, 7.603, 18.211], [-7.688, 2.511, 15.712], [-3.894, 2.509, 15.662], [0.019, 2.508, 15.636], [-7.73, 0.004, 15.637], [-3.817, 0.004, 15.662], [-0.024, 0.007, 15.712], [-5.786, 3.768, 14.96], [-1.925, 3.75, 14.965], [-9.64, 3.761, 14.964], [-5.786, 1.246, 14.965], [-1.925, 1.264, 14.96], [-9.639, 1.255, 14.964], [-7.712, 3.757, 13.563], [-3.856, 3.757, 13.563], [0.0, 3.757, 13.563], [-7.712, 1.252, 13.563], [-3.856, 1.252, 13.563], [0.0, 1.252, 13.563], [-5.784, 5.009, 12.828], [-1.928, 5.009, 12.828], [-9.64, 5.009, 12.828], [-5.784, 2.504, 12.828], [-1.928, 2.504, 12.828], [-9.64, 2.504, 12.828], [-7.712, 5.009, 11.39], [-3.856, 5.009, 11.39], [0.0, 5.009, 11.39], [-7.712, 2.504, 11.39], [-3.856, 2.504, 11.39], [0.0, 2.504, 11.39], [-5.784, 1.252, 10.68], [-1.928, 1.252, 10.68], [-9.64, 1.252, 10.68], [-5.784, 3.757, 10.68], [-1.928, 3.757, 10.68], [-9.64, 3.757, 10.68], [-7.712, 1.252, 9.233], [-3.856, 1.252, 9.233], [0.0, 1.252, 9.233], [-7.712, 3.757, 9.233], [-3.856, 3.757, 9.233], [0.0, 3.757, 9.233], [-5.784, 2.504, 8.516], [-1.928, 2.504, 8.516], [-9.64, 2.504, 8.516], [-5.784, 5.009, 8.516], [-1.928, 5.009, 8.516], [-9.64, 5.009, 8.516], [-7.712, 2.504, 7.078], [-3.856, 2.504, 7.078], [0.0, 2.504, 7.078], [-7.712, 5.009, 7.078], [-3.856, 5.009, 7.078], [0.0, 5.009, 7.078], [-5.784, 3.757, 6.438], [-1.928, 3.757, 6.438], [-9.64, 3.757, 6.438], [-5.784, 1.252, 6.438], [-1.928, 1.252, 6.438], [-9.64, 1.252, 6.438]]}}], "run_times": ["starting structure from the learned potential PET-MAD, 2 runs (104 to 116 atoms): 72 to 131 s each on 16 vCPUs (AMD EPYC, Intel Xeon).", "r²SCAN+rVV10 relaxation in our DFT code, 2 runs (104 to 116 atoms): 1,478 to 2,746 s each on 60 vCPUs (AMD EPYC).", "r²SCAN+rVV10 single point in our DFT code, 2 runs (104 to 116 atoms): 961 to 1,249 s each on 60 vCPUs (AMD EPYC).", "r²SCAN+rVV10 single points on the whole and its two parts in our DFT code, 2 runs (104 to 116 atoms): 533 to 698 s each on 60 vCPUs (AMD EPYC)."]}